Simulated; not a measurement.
{"formula": "Ag2TeO3", "space_group": "C2/m", "property": "effective masses", "method": {"name": "r²SCAN+rVV10 without spin–orbit coupling or phonons, as the bare bands' conductivity masses, averaged over each edge's carriers at 300 K", "program": "The DFT code and BoltzTraP2 26.3.1", "known_error": "In our tests against HSE06 with spin–orbit coupling, r²SCAN's mean masses were 8% off for the electrons of 12 semiconductors and 13% off for the holes of nine, which were mostly too light."}, "notes": ["The layers lie in the ab plane.", "A carrier's mass is the harmonic mean over directions.", "The distance to the next band is the least at one k-point, among the states within 0.1 eV of the edge.", "Spin–orbit coupling on its heavy atoms can change the masses markedly.", "Coordinates of k are in the reciprocal axes of the conventional cell.", "The remaining notes are on the crystal's structure and ground state.", "r²SCAN+rVV10 puts Cu's and Ag's filled d levels too high, so such a compound's gap is typically 0.8 to 1.5 eV too narrow, and can close."], "caution": "The crystal's structure or ground state is in some doubt; see the notes after the results.", "values": {"electron_mass_mₑ": 1.0, "electron_masses_by_direction_mₑ": {"at 7° from [101]": 0.72, "at 24° from a": 1.1, "along b": 1.6}, "electron_mass_within_layers_mₑ": 1.3, "electron_density_of_states_mass_mₑ": 1.7, "effective_density_of_conduction_states_at_300_K_per_cm3": 5.3e+19, "conduction_bottom_at": "near k = (0.15, 0, 0.36)", "distance_to_the_next_conduction_band_eV": 1.68, "hole_mass_mₑ": 2.2, "hole_masses_by_direction_mₑ": {"normal to the bc plane": 1.0, "along b": 3.7, "along c": 11}, "hole_mass_within_layers_mₑ": 1.6, "hole_density_of_states_mass_mₑ": 4.7, "effective_density_of_valence_states_at_300_K_per_cm3": 2.6e+20, "valence_top_at": "near k = (0.56, 0, −0.1)", "distance_to_the_next_valence_band_eV": 0.02}, "structure": {"cell": {"a": 5.361, "b": 10.263, "c": 8.049, "beta": 92.75}, "sites": [["Ag", "8j", 0.2204, 0.1352, 0.1027], ["Te", "4i", 0.2634, 0, 0.6803], ["O", "4i", 0.0842, 0, 0.312], ["O", "8j", 0.1666, 0.3613, 0.1726]], "relaxed_in": "r²SCAN+rVV10", "starting_structure": "a calculated one from the Open Quantum Materials Database"}, "ground_state": {"method": "r²SCAN+rVV10", "program": "dft", "energy_above_hull_meV_per_atom": 99, "magnetic_order": "none"}, "notes_on_the_results": {"notes": ["The remaining notes are on the crystal's structure and ground state.", "Another structure of this formula, a measured one (COD 1509697) in space group P2_1/c, lies 57 meV per atom below the crystal."]}, "run_times": {"this_property": ["r²SCAN+rVV10 single point with band energies, 5 runs (12 atoms, 45 k-points): from 7 s (bands at 278 k-points) to 23 s (bands at 320 k-points) on 16 vCPUs (AMD EPYC), summing to 72 s.", "r²SCAN+rVV10 single point with band energies (12 atoms, 45 k-points, bands at 2 k-points): 8 s on 4 vCPUs (AMD EPYC).", "BoltzTraP2, band interpolation and Boltzmann transport (12 atoms, 6 bands, 566 irreducible k-points): 11 s on 4 vCPUs (AMD EPYC).", "Together these used 20 vCPU-minutes."]}}